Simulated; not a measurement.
{"step": "Si–H + H₂O → Si–OH + H₂", "site": "a dangling bond on Si, backed by three O", "place": "4.3 Å into the amorphous SiO₂ from interface 2, Si(110) under SiO₂", "stack": "SiO₂ on Si(110)", "series": ["a molecule that takes the H off one passivated site (at H127, a dangling bond on Si, backed by three O) in a stack of SiO₂ on Si(110), by the molecule", "the step X–H + H₂O → X–OH + H₂ (X is the site's own atom), at the dangling bonds in a stack of SiO₂ on Si(110)", "X–H + H₂O → X–OH + H₂ (X is the site's own atom), at the dangling bond that H127 leaves in a stack of SiO₂ on Si(110), and in stacks of the same bonding, by the channel's share of Ge"], "model": "The clean cell has 231 atoms and is 10.9 × 11.5 Å in the plane. It repeats 19 Å of Si and 12 Å of amorphous SiO₂, with no vacuum. In the plane the Si has r²SCAN's lattice constant (a = 5.444 Å). The film is one small, fully bonded network of about 2.3 g/cm³, which stands in for the glass. The channel's atoms with one, two and three bonds to O number 10, 1 and 0 at interface 1, and 10, 0 and 0 at interface 2. The cell is one of 48 networks that were annealed by switching bonds under a model of springs, with six H atoms on chosen sorts of site. The learned potential PET-MAD relaxed the lowest, and r²SCAN chose among eight for a low energy, a clean gap, a small field in the channel and a usual density. The cell was aged until 47 anneals and pushes with PET-MAD proposed nothing that r²SCAN put 0.01 eV lower. r²SCAN then relaxed its atoms and its period. A real interface has many local structures, and this is only one.", "method": "Plane-wave PAW DFT in our DFT code, with waves that fade out about a cutoff of 510 eV and end at 561, the one k-point (¼, ¼, ¼) and 0.01 eV of Gaussian smearing. A model of springs sketched routes for this step, with its possible partners and the sides from which they meet. A learned potential followed those, and proposed 4 routes. The meta-GGA r²SCAN took a single point at each one's top, and relaxed the ends of each, with all atoms free in a fixed lattice. It ran a climbing-image nudged elastic band of five inner images on 1 of them. The screened hybrid HSE06 then relaxed that route's ends and band again. The values in the double range-separated hybrid HISS are single points on HSE06's structures. The values in r²SCAN+rVV10 and the GGA RPBE are single points on r²SCAN's structures. The periodic images of each stage's fitted dipole are removed by this study's own model of layered dielectrics. Every functional's start, top and end were solved with a search for lower electronic states. This is one step at one site of one model, and another mechanism can be lower. The energies have no vibrations, tunnelling or temperature.", "known_errors": "Against 10 measured activation energies of H₂'s reaction with dangling bonds and of the H's loss, with zero-point terms, HSE06 was 0.35 eV off on average (16% of their size). That missed our marks, but beat predicting no change between like cases. The others' mean misses were: HISS 0.36 eV (17%), r²SCAN 0.39 eV (18%). At the Si and Ge of a channel, its barriers counted from H₂ in the gas were on average 0.33 eV too low (21%), and its energies to free an H atom 0.48 eV too high (18%). Some of the measured barriers count from H₂ dissolved in the oxide, which could move that first error by 0.1 eV (6%) either way. Those are all in Si, SiGe, SiC or SiO₂, and no other material's, passivant's or step's energy was checked. In 162 cases drawn at random, a wider search from another seed found a top over 0.1 eV lower in r²SCAN for 11, by up to 1.05 eV (65% of its barrier). In 124 cases, VASP's r²SCAN barrier on the same structures differed by 0.01 eV on average (0.9%).", "notes": ["In HSE06 and r²SCAN an atom over 5 Å away moves by over 0.4 Å between the ends, so the energies may include a change in the stack itself.", "In r²SCAN another route's start, with the reactants placed otherwise, lies 0.51 eV under this one's, so the barrier from there is that much higher."], "conventions": "The reaction energy is the end's less the start's. Each is this route's own local minimum, with the reactants or the products side by side, and their lowest form can lie well under it. Atoms keep their numbers in the clean stack, but for added ones and the site's own H, which follow those, and z runs across the layers. Each near atom is given in one periodic image, so a bond may cross the cell's edge. An IAO charge is an atom's charge in our DFT code's intrinsic atomic orbitals.", "bonds_in_HSE06": {"broken": ["Si126–H232", "O233–H235"], "formed": ["Si126–O233", "H232–H235"]}, "barrier_eV": {"HSE06": 0.9, "HISS": 1.02, "r²SCAN": 0.88, "r²SCAN+rVV10": 0.87, "RPBE": 0.79}, "reverse_barrier_eV": {"HSE06": 2.11, "HISS": 2.3, "r²SCAN": 2.14, "r²SCAN+rVV10": 2.12, "RPBE": 1.99}, "reaction_energy_eV": {"HSE06": -1.21, "HISS": -1.28, "r²SCAN": -1.26, "r²SCAN+rVV10": -1.25, "RPBE": -1.2}, "eV over the neutral passivated site alone and H₂O in the gas": {"start": {"HSE06": 0.58, "HISS": 0.5, "r²SCAN": 0.34, "r²SCAN+rVV10": 0.14, "RPBE": 1.12}, "top": {"HSE06": 1.47, "HISS": 1.52, "r²SCAN": 1.22, "r²SCAN+rVV10": 1.01, "RPBE": 1.91}, "end": {"HSE06": -0.64, "HISS": -0.78, "r²SCAN": -0.92, "r²SCAN+rVV10": -1.11, "RPBE": -0.08}}, "agreement_of_the_functionals": {"spread_of_the_barrier": "0.23 eV, or 26% of HSE06's barrier", "all_give_the_reaction_energy_one_sign": true}, "paths": {"HSE06": {"distance_along_it_angstrom": [0.0, 1.17, 2.49, 3.55, 4.94, 6.19, 6.64], "uncorrected_energy_eV": [0.0, 0.04, 0.12, 0.9, -1.04, -1.2, -1.21], "lengths_angstrom": {"Si126–H232": [1.46, 1.48, 1.51, 1.75, 2.72, 3.41, 3.48], "Si126–O233": [2.8, 2.07, 1.85, 1.73, 1.6, 1.6, 1.6], "H232–H235": [2.05, 2.01, 2.15, 1.14, 0.74, 0.74, 0.74], "O233–H235": [0.96, 0.97, 0.97, 1.11, 2.05, 2.25, 2.22]}}, "r²SCAN": {"distance_along_it_angstrom": [0.0, 1.19, 2.9, 4.84, 6.52, 7.65, 8.13], "uncorrected_energy_eV": [0.0, 0.06, 0.05, 0.88, -1.17, -1.25, -1.26], "lengths_angstrom": {"Si126–H232": [1.46, 1.46, 1.48, 1.75, 3.0, 3.25, 3.45], "Si126–O233": [2.8, 2.77, 2.08, 1.73, 1.6, 1.6, 1.6], "H232–H235": [2.0, 2.01, 2.02, 1.15, 0.74, 0.74, 0.74], "O233–H235": [0.96, 0.96, 0.97, 1.11, 2.13, 2.58, 2.25]}}}, "hydrogen's_vibrations_in_r²SCAN": {"moving_atoms_with_all_others_held": ["H232", "H235"], "harmonic_modes_per_cm": {"start": [572, 742, 1008, 1169, 2307, 3670], "top": ["1178i", 709, 1036, 1186, 1664, 2143], "end": [186, 249, 305, 398, 574, 4461]}, "zero_point_energy_to_add_eV": {"barrier": {"H": -0.169, "D": -0.12}, "reverse_barrier": {"H": 0.035, "D": 0.025}, "reaction_energy": {"H": -0.204, "D": -0.144}}}, "rates": {"about": "Estimates as (kT/h) exp(−barrier/kT), with any zero-point term above, and with no entropy or tunnelling. They are for atoms that already lie as at that end, so the supply of a reactant isn't in them. A barrier under 0.15 eV has none, nor has a path with no top between its ends, or an end that is held or that lies over a dip. The isotope ratio is from the harmonic partition functions of the modes above. An error of 0.1 eV is a factor of 18 at 125 °C, and of 6 at 400 °C.", "forward at 125 °C": {"log10_per_second": {"HSE06": 3.7, "HISS": 2.1, "r²SCAN": 3.9, "r²SCAN+rVV10": 4.0, "RPBE": 5.1}, "spread_in_decades": 3.0, "rate_over_that_with_D_for_every_moving_H": 4.7}, "forward at 400 °C": {"log10_per_second": {"HSE06": 7.7, "HISS": 6.8, "r²SCAN": 7.8, "r²SCAN+rVV10": 7.9, "RPBE": 8.5}, "spread_in_decades": 1.7, "rate_over_that_with_D_for_every_moving_H": 2.7}, "reverse at 125 °C": {"log10_per_second": {"HSE06": -14.2, "HISS": -16.6, "r²SCAN": -14.6, "r²SCAN+rVV10": -14.4, "RPBE": -12.7}, "spread_in_decades": 3.9, "rate_over_that_with_D_for_every_moving_H": 1.7}, "reverse at 400 °C": {"log10_per_second": {"HSE06": -2.9, "HISS": -4.3, "r²SCAN": -3.1, "r²SCAN+rVV10": -3.0, "RPBE": -2.0}, "spread_in_decades": 2.3, "rate_over_that_with_D_for_every_moving_H": 1.8}}, "electrons_in_HSE06": {"gap of Si, eV": 1.13, "start": {"iao_charges": {"H232": -0.18, "O233": -0.79, "H234": 0.38, "H235": 0.38, "Si126": 1.57}, "localised orbitals over the valence edge of Si": [{"eV": -2.82, "spin": "both", "filling": 1.0, "largest_shares": {"O233": 0.45, "H232": 0.15}}]}, "top": {"iao_charges": {"H232": -0.31, "O233": -0.74, "H234": 0.4, "H235": 0.35, "Si126": 1.71}, "localised orbitals over the valence edge of Si": [{"eV": -2.17, "spin": "both", "filling": 1.0, "largest_shares": {"H232": 0.4, "O208": 0.11, "O233": 0.09, "H235": 0.08}}]}, "end": {"iao_charges": {"H232": -0.03, "O233": -0.86, "H234": 0.4, "H235": 0.02, "Si126": 1.84}}}, "ends_in_HSE06": {"start": [{"atom": "H232", "bonds_angstrom": {"Si126": 1.455}}, {"atom": "O233", "bonds_angstrom": {"H235": 0.961, "H234": 0.966}, "bond_angles_degrees": [102.9]}, {"atom": "H234", "bonds_angstrom": {"O233": 0.966}}, {"atom": "H235", "bonds_angstrom": {"O233": 0.961}}, {"atom": "Si126", "bonds_angstrom": {"H232": 1.455, "O208": 1.609, "O172": 1.612, "O204": 1.624}, "bond_angles_degrees": [103.2, 106.2, 106.3, 108.9, 112.5, 118.6]}], "end": [{"atom": "H232", "bonds_angstrom": {"H235": 0.74}}, {"atom": "O233", "bonds_angstrom": {"H234": 0.968, "Si126": 1.601}, "bond_angles_degrees": [121.0]}, {"atom": "H234", "bonds_angstrom": {"O233": 0.968}}, {"atom": "H235", "bonds_angstrom": {"H232": 0.74}}, {"atom": "Si126", "bonds_angstrom": {"O208": 1.594, "O233": 1.601, "O172": 1.613, "O204": 1.626}, "bond_angles_degrees": [107.1, 107.3, 110.1, 110.3, 110.7, 111.2]}]}, "near_atoms_in_HSE06_angstrom": {"start": {"H235": [0.56, 1.15, -0.27], "O233": [1.47, 0.85, -0.22], "H232": [-0.16, -0.43, 0.82], "Si126": [0.78, -1.46, 1.2], "H234": [1.77, 1.21, 0.62], "O194": [1.17, -1.05, -2.25], "O206": [-0.52, 2.56, -0.98], "O204": [1.7, -2.14, 0.04], "O208": [-0.16, -2.64, 1.77], "Si139": [1.36, -2.44, -1.5], "O172": [1.74, -1.02, 2.42], "O162": [-2.55, 1.96, 0.56], "O180": [0.86, 1.38, -3.01], "O167": [-3.07, -0.42, -1.43], "Si132": [1.93, 0.17, -2.95], "O215": [-2.54, -2.07, 0.67], "O164": [2.42, 2.16, 1.86], "Si141": [0.26, 2.75, -2.41], "O196": [-2.0, 0.91, 2.92], "Si158": [-1.97, 3.08, -0.44], "Si147": [-1.66, -3.14, 1.52], "O190": [3.32, 0.56, -2.26], "Si140": [-3.26, -1.89, -0.78], "O218": [0.19, 2.23, 3.26], "O160": [-2.63, -2.91, -1.87], "Si145": [1.72, 2.71, 3.22], "O223": [-2.73, 1.39, -3.4], "Si143": [3.12, -1.28, 3.17], "O201": [4.27, 1.88, -0.12], "Si156": [-3.73, 0.3, -2.73], "Si149": [3.7, 2.81, 1.07]}, "top, those over 0.1 Å from the start": {"H235": [0.0, 0.0, 0.0], "O233": [0.65, 0.34, 0.84], "H232": [-0.35, -1.06, -0.22], "Si126": [0.78, -1.37, 1.08], "H234": [1.27, 1.07, 1.08], "O204": [1.76, -2.21, 0.07], "O208": [-0.38, -2.24, 1.79], "O172": [1.72, -1.21, 2.42], "O215": [-2.76, -2.09, 0.67], "O164": [2.3, 2.15, 1.78], "Si147": [-1.74, -3.03, 1.51], "O190": [3.22, 0.63, -2.16]}, "end, those over 0.1 Å from the start": {"H235": [-0.79, 0.08, -0.81], "O233": [0.89, 0.17, 0.64], "H232": [-1.13, -0.23, -1.39], "Si126": [0.98, -1.35, 1.14], "H234": [1.41, 0.87, 1.05], "O206": [-0.5, 2.66, -0.88], "O204": [1.78, -2.28, 0.07], "O208": [-0.48, -1.96, 1.3], "O172": [1.69, -1.42, 2.59], "O162": [-2.58, 2.03, 0.62], "O180": [0.77, 1.36, -2.9], "O167": [-3.42, -0.49, -1.41], "O215": [-2.94, -2.16, 0.64], "O164": [2.32, 2.15, 1.8], "Si158": [-1.95, 3.15, -0.35], "Si147": [-1.74, -2.93, 1.4], "O190": [3.17, 0.63, -2.1], "Si140": [-3.5, -2.01, -0.87], "O223": [-2.78, 1.39, -3.26], "Si143": [3.14, -1.45, 3.25], "Si156": [-3.86, 0.31, -2.74]}}, "run_times": ["r²SCAN relaxation in our DFT code (231 atoms): 48 s on 16 vCPUs (AMD EPYC).", "r²SCAN single point with a search for lower states in our DFT code, 4 runs (231 to 234 atoms): 91 to 191 s each on 16 vCPUs (AMD EPYC, Intel Xeon).", "sketches of the reaction's routes from a model of springs: 5 s on 2 vCPUs (AMD EPYC).", "searches for saddles and their ends with a learned potential, and not DFT (234 atoms): 159 s on one shared H100.", "r²SCAN single point in our DFT code, 4 runs (234 atoms): 34 to 44 s each on 16 vCPUs (AMD EPYC, Intel Xeon).", "r²SCAN relaxation of a reaction's end in our DFT code, 8 runs (234 atoms): 94 to 238 s each on 16 vCPUs (AMD EPYC, Intel Xeon).", "r²SCAN elastic band in our DFT code (234 atoms): 2,467 s on 16 vCPUs (Intel Xeon).", "HSE06 relaxation in our DFT code (231 atoms): 241 s on 16 vCPUs (AMD EPYC).", "HSE06 single point with a search for lower states in our DFT code (231 atoms): 36 s on one H100.", "HSE06 relaxation of a reaction's end in our DFT code, 2 runs (234 atoms): 285 to 416 s each on 16 vCPUs (AMD EPYC, Intel Xeon).", "HSE06 elastic band in our DFT code (234 atoms): 4,291 s on 32 vCPUs (AMD EPYC).", "HSE06 single point with a search for lower states in our DFT code, 3 runs (234 atoms): 476 to 1,278 s each on 32 vCPUs (AMD EPYC, Intel Xeon).", "HISS single point with a search for lower states in our DFT code, 3 runs (234 atoms): 489 to 2,857 s each on 32 vCPUs (AMD EPYC, Intel Xeon).", "HISS single point with a search for lower states in our DFT code (231 atoms): 59 s on one H100.", "RPBE single point with a search for lower states in our DFT code, 4 runs (231 to 234 atoms): 56 to 132 s each on 16 vCPUs (AMD EPYC, Intel Xeon).", "r²SCAN+rVV10 single point with a search for lower states in our DFT code, 4 runs (231 to 234 atoms): 77 to 117 s each on 16 vCPUs (AMD EPYC).", "r²SCAN displacements of hydrogen in our DFT code, 3 runs (234 atoms): 279 to 452 s each on 16 vCPUs (AMD EPYC, Intel Xeon)."]}